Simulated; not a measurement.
{"formula": "Tl2CeBiS4", "space_group": "P2/m", "property": "relaxed structure and formation energy", "method": {"name": "r²SCAN+rVV10", "program": "dft", "known_error": "On compounds with a large volume per atom in our tests, it missed measured formation enthalpies by 0.06 eV per atom and volumes by 1.7% on average. Its competing phases and elements may have used any of our builds. Put on one zero, their energies agreed within 0.13 meV per atom in nine of ten, but about one magnetic run in fifty ended in another state."}, "notes": ["A learned potential took the relaxation's first steps, and DFT finished it. No distortion of lower symmetry was looked for, except any that an order of spins or orbitals brings, so the crystal may be unstable against one.", "The values with spin–orbit coupling rest on a further run, with no atom moved and the spins started along c. All the others leave it out. In our tests on four compounds of Pb, formation energies lay 0.12 eV per atom below measured enthalpies on average without the coupling, and 0.03 below with it.", "The hull is built from a list of measured and predicted phases of these elements, in the same method. Most of those were relaxed by a learned potential and then loosely by DFT, which in a few left the potential's cell as it was.", "Without spin–orbit coupling, which lowers free atoms of Tl, Pb, Bi and Po, the cohesive energy is too high.", "A label such as Tl1 counts that element's sites, in the structure's order.", "The formation energy is relative to hcp Tl, fcc Ce, rhombohedral Bi and orthorhombic S₈.", "Our list of phases has no other structure of this formula, so none was compared.", "r²SCAN leaves the 4f electron of trivalent Ce at the Fermi level, which can make an insulator a metal. A partly filled 4f shell has several states in r²SCAN, and a calculation can end in one that is up to 0.1 eV per atom above the lowest.", "Its gap is called direct or indirect in the zone of the magnetic cell, which is twice as large as the crystal's primitive cell and folds its bands.", "Beside the open 4f shell of trivalent Ce, Eu or Yb, the gap in r²SCAN+rVV10 usually opens at the 4f levels, and was 4 to 8 times too narrow in our tests on five oxides.", "With spin–orbit coupling a gap in r²SCAN+rVV10 is usually too narrow, so it needn't be nearer the real one than the gap without.", "r²SCAN+rVV10 can choose the wrong magnetic order, or give one to a crystal that really has none.", "The moment on Ce is the spin alone, without the orbital moment, which opposes the spin and is usually larger."], "values": {"formation_energy_eV_per_atom": -1.09, "energy_above_hull_meV_per_atom": 2, "cohesive_energy_eV_per_atom": 4.08, "band_gap_eV": 0.22, "gap_is_direct": false, "least_direct_gap_eV": 0.29, "density_g_per_cm3": 6.7, "volume_Å3_per_atom": 27.44, "magnetic_order": "antiferromagnetic", "kind_of_order_is_decided_in_this_method": true, "net_moment_μB_per_formula_unit": 0.0, "formation_energy_with_spin_orbit_eV_per_atom": -1.009, "band_gap_with_spin_orbit_eV": 0.0, "dimensions_of_bonding": 3, "is_polar": false, "nearest_neighbours_Å": {"Bi–S": 2.84, "Ce–S": 2.85, "Tl–S": 3.21}, "neighbours": {"Tl1": "6 S (4 at 3.21 and 2 at 3.22 Å) [TlS₆ octahedron, angles 80 to 100°]", "Tl2": "6 S at 3.21 Å [TlS₆ octahedron, angles 80 to 100°]", "Ce": "6 S at 2.85 Å [CeS₆ octahedron, angles 86 to 94°]", "Bi": "6 S (2 at 2.84 and 4 at 2.85 Å) [BiS₆ octahedron, angles 87 to 93°]", "S1": "1 Bi at 2.84 Å, 2 Ce at 2.85 Å and 3 Tl (2 at 3.21 and 1 at 3.22 Å)", "S2": "2 Bi at 2.85 Å, 1 Ce at 2.85 Å and 3 Tl at 3.21 Å"}, "lowest_mixture_of_other_formulas": [{"formula": "Tl4Bi2S5", "space_group": "Pnma", "share_of_atoms": 0.688, "formation_energy_eV_per_atom": -0.49, "structure_is_from": "the Materials Project"}, {"formula": "Ce2S3", "space_group": "Pnma", "share_of_atoms": 0.312, "formation_energy_eV_per_atom": -2.417, "structure_is_from": "the Materials Project"}], "energy_above_that_mixture_meV_per_atom": 2}, "structure": {"cell": {"a": 7.178, "b": 4.148, "c": 7.753, "beta": 107.99}, "sites": [["Tl", "1a", 0, 0, 0], ["Tl", "1e", 0.5, 0.5, 0], ["Ce", "1f", 0, 0.5, 0.5], ["Bi", "1g", 0.5, 0, 0.5], ["S", "2m", 0.2374, 0, 0.7084], ["S", "2n", 0.2642, 0.5, 0.2901]], "relaxed_in": "r²SCAN+rVV10", "before_relaxation": {"source": "a calculated one from the Alexandria database", "space_group": "P2/m", "cell": {"a": 7.208, "b": 4.189, "c": 7.85, "beta": 107.88}, "sites": [["Tl", "1a", 0, 0, 0], ["Tl", "1e", 0.5, 0.5, 0], ["Ce", "1f", 0, 0.5, 0.5], ["Bi", "1g", 0.5, 0, 0.5], ["S", "2m", 0.232, 0, 0.7034], ["S", "2n", 0.2631, 0.5, 0.2939]]}}, "notes_on_the_results": {"notes": ["Through its 6 S, Tl1 shares edges with 6 Tl, 4 Ce and 2 Bi, and corners with 6 Bi. Through its 6 S, Tl2 shares edges with 6 Tl, 2 Ce and 4 Bi, and corners with 6 Ce. Through its 6 S, Ce shares edges with 6 Tl, 2 Ce and 4 Bi, and corners with 6 Tl. Through its 6 S, Bi shares edges with 6 Tl, 4 Ce and 2 Bi, and corners with 6 Tl.", "With spin–orbit coupling any gap is at most 0.01 eV."]}, "run_times": {"relaxation_and_ground_state": ["The learned potential PET-MAD, first guess at the structure, which DFT may not use (8 atoms): 14 s on 4 vCPUs (AMD EPYC).", "r²SCAN+rVV10 single point, 12 runs (8 atoms, spin-polarised): from 38 s (54 k-points, light settings) to 87 s (72 k-points, light settings) on 4 vCPUs (Intel Xeon), summing to 12 min.", "r²SCAN+rVV10 single point, 12 runs (spin-polarised): from 15 s (16 atoms, 3×3×3 k-mesh, light settings) to 19 min (32 atoms, 54 k-points) on 16 vCPUs, summing to 26 min.", "r²SCAN+rVV10 single point (32 atoms, 105 k-points, spin-polarised): 15 min on 32 vCPUs (Intel Xeon).", "r²SCAN+rVV10 relaxation, 5 runs (spin-polarised): from 69 s (8 atoms, 168 k-points, 2 steps) to 4.8 min (32 atoms, 24 k-points, 4 steps) on 16 vCPUs (Intel Xeon), summing to 15 min.", "r²SCAN+rVV10 relaxation, 3 runs (32 atoms, spin-polarised): from 9.8 min (24 k-points, 6 steps) to 17 min (54 k-points, 4 steps) on 32 vCPUs (Intel Xeon), summing to 42 min.", "r²SCAN+rVV10 single point (8 atoms, 54 k-points, light settings): 8 s on 4 vCPUs (Intel Xeon).", "r²SCAN+rVV10 single point (32 atoms, 24 k-points, spin-polarised, light settings): 51 s on 16 vCPUs (Intel Xeon).", "r²SCAN+rVV10 single point with band energies, 4 runs (16 atoms, spin-polarised): from 47 s (30 k-points, bands at 11 k-points) to 3.4 min (100 k-points, bands at 64 k-points) on 16 vCPUs (Intel Xeon), summing to 7.8 min.", "r²SCAN+rVV10+SOC single point with band energies (16 atoms, 30 k-points, bands at 11 k-points): 8.8 min on 16 vCPUs (Intel Xeon).", "Together these used 47 vCPU-hours."]}}